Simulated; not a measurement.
{"formula": "MgGeN2", "space_group": "I-42d", "property": "point defect", "of": {"defect": "interstitial N"}, "method": {"name": "HSE06 supercell at one k-point, with the atoms held where r²SCAN left them after a search in PBEsol, and corrected for its size", "program": "VASP 6.6.1, with our DFT code for the band gap and the permittivities, and pydefect 0.10.1 for the correction", "known_error": "This sort of defect wasn't checked systematically, but donors' levels deeper than 0.1 eV were 0.3 eV from measured ones on average, and anion vacancies' 0.5 eV; it binds localised holes less deeply than our study in r²SCAN, by up to 2 eV in the widest gaps."}, "notes": ["Charges from +3 to −3 were calculated, in a supercell of 80 atoms whose images lie 9.8 Å apart. There, at one mean-value k-point, away from Γ, VASP relaxed 25 defect structures with PBEsol, and then, with r²SCAN, the best at each charge that the defect held. A relaxation stops, often at its first step in the second functional, once it is predicted to gain under 4 meV more in the first or 8 meV in the second, and that gain is counted. One that runs out of steps may have up to 50 meV left. The size correction (after Kumagai and Oba) uses a static permittivity of 8.3 to 9.7 by axis.", "VASP then ran HSE06 on six of the defect's structures and on the perfect cell, with the atoms held. Those are the states that were stable in r²SCAN or might become so, and the hybrid hasn't tested any other charge. The valence-band top is the perfect cell's highest level, moved by r²SCAN's step from its k-point to the true top, and the gap of 4.0 eV is HSE06's by our DFT code.", "Each charge's spin was chosen at a k-point that splits degenerate levels, and in PBEsol unless another came close there, so a higher one may be the true one. Only its likeliest places were calculated, so a lower one may have been missed. Only the nearest neighbours are listed, so longer bonds may be left out.", "The remaining notes are on the crystal's structure and ground state.", "The gap in r²SCAN is typically 20 to 30% too narrow, by our tests."], "caution": "Some of these results are doubtful; see the notes after them.", "values": {"host_band_gap_eV": 3.96, "stable_charges": [2, 1, 0, -1], "transition_levels": [{"charges": "+2/+1", "above_valence_band_eV": 0.73, "below_conduction_band_eV": 3.22}, {"charges": "+1/0", "above_valence_band_eV": 1.67, "below_conduction_band_eV": 2.29}, {"charges": "0/-1", "above_valence_band_eV": 2.76, "below_conduction_band_eV": 1.2}]}, "structure": {"cell": {"a": 4.681, "c": 8.559}, "sites": [["Mg", "4a", 0, 0, 0], ["Ge", "4b", 0, 0, 0.5], ["N", "8d", 0.2889, 0.25, 0.125]], "relaxed_in": "r²SCAN", "starting_structure": "a calculated one from the Alexandria database"}, "ground_state": {"method": "r²SCAN", "program": "our DFT code", "energy_above_hull_meV_per_atom": 27, "magnetic_order": "none"}, "notes_on_the_results": {"notes": ["As the Fermi level rises through the gap, the defect's charge goes from +2 to +1, then 0, then −1. (+2/+1) lies 0.73 eV above the valence-band top and 3.22 eV below the conduction-band bottom. (+1/0) lies 1.67 eV above the valence-band top and 2.29 eV below the conduction-band bottom. (0/−1) lies 2.76 eV above the valence-band top and 1.20 eV below the conduction-band bottom.", "Counting from the valence-band top, the study from r²SCAN's energies, in the same gap, has (+2/+1) at 0.78 eV; (+1/0) unsettled at 1.56 eV; (0/−1) at 2.84 eV. That study's energy at a charge of 0 isn't plain r²SCAN's, whose self-interaction tends to spread a carrier. The trapped hole's energy is taken from its orbital, as calculated in the same structure without that carrier.", "At a charge of −1, it has 1 N at 1.45 Å, and one N atom has moved 0.8 Å away from it. At a charge of 0, with one unpaired electron and 89% of the atoms' spin on two N, it has 1 N at 1.36 Å, and one N atom has moved 0.7 Å away from it. At a charge of +1, with two unpaired electrons and 77% of the atoms' spin on two N, it has 1 N at 1.26 Å. At a charge of +2, with one unpaired electron and 57% of the atoms' spin on one N, it has 1 N at 1.19 Å.", "At a charge of +3, HSE06 leaves a force of 2.8 eV/Å, net of any in the perfect cell, on an atom of a localised state that misses being stable by 0.22 eV, so that state might gain up to some tenths of an eV by relaxing. With self-interaction taken out, the study in r²SCAN traps a hole 2.84 eV from the valence-band top, at a charge of 0. Methods can differ by half an eV or more on such a carrier, even on one structure.", "HSE06 often makes so wide a gap too narrow, by a few tenths of an eV or, in the widest, by over 2 eV, so levels may lie further from one edge or both than is given, and one just inside the true gap may be missed.", "The remaining notes are on the crystal's structure and ground state.", "The crystal lies 27 meV per atom above another structure of this formula, one from the Materials Project in space group Pna2_1."]}, "run_times": {"this_property": ["Our DFT code, r²SCAN single point (8 atoms, 5×5×5 k-mesh): 5 s on 4 vCPUs (AMD EPYC).", "Our DFT code, HSE06 single point with band energies (8 atoms, 75 k-points, bands at 2 k-points): 18 s on 16 vCPUs (AMD EPYC).", "Our DFT code, r²SCAN single point with band energies (8 atoms, 6×6×6 k-mesh, bands at 4 k-points): 6 s on 4 vCPUs (AMD EPYC).", "Our DFT code, r²SCAN DFPT Γ-point phonons, permittivity and Born charges with their ground state (8 atoms, 5×5×5 k-mesh, further k-points of its own for the field's response): 35 s on 4 vCPUs (AMD EPYC).", "pydefect, finite-size charge corrections, 38 runs: 2 to 4 s each on 4 vCPUs, summing to 98 s.", "Its runs, timed or not, include those on the perfect crystal, and the semilocal search for the defect's structures."]}}